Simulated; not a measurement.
{"what": "the O 1s and Si 2p XPS lines at a defect", "defect": "interstitial H", "place": "1.6 Å into the amorphous SiO₂ from interface 1, monoclinic HfO₂(001) under amorphous SiO₂", "stack": "monoclinic HfO₂(001) on amorphous SiO₂", "series": ["XPS lines: interstitial H in a stack of monoclinic HfO₂(001) on amorphous SiO₂, by its depth at interface 1, monoclinic HfO₂(001) under amorphous SiO₂"], "model": "The clean cell has 267 atoms and is 11.5 × 11.6 Å in the plane. It repeats 13 Å of monoclinic HfO₂ and 14 Å of amorphous SiO₂, with no vacuum. The periodic stack has 13 Å of monoclinic HfO₂(001), at its own lattice, and 14 Å of amorphous SiO₂, with two abrupt interfaces and no hydrogen. The glass was melted and quenched between the crystal's faces, with springs to keep the crystal whole, on the learned potential NEP89, and then annealed on the learned potential PET-MAD, while a restraint kept the layers from polarising along the normal. This one was chosen from 8 that r²SCAN relaxed, by their energies, gaps, built-in fields and odd coordinations. r²SCAN aged it by keeping whichever of 377 local disturbances lowered it, and relaxed its atoms and its period. It is one model of many possible local structures.", "method": "XPS binding energies by ΔSCF in VASP 6.6.1, with plane waves to 420 eV and PAW potentials, in the screened hybrid HSE06, the meta-GGA r²SCAN and the GGA PBEsol, each self-consistent. A binding energy is the total energy with one core electron taken from one atom, less the ground state's, with the atoms held. The valence electrons relax about the hole. The hole is spherical and has no spin, and the other core electrons are frozen, so there are no multiplets, spin–orbit splittings, satellites or widths. The structures were relaxed beforehand in our DFT code's HSE06. The runs have the one k-point (¼, ¼, ¼). The electron leaves the cell, and the hole's periodic images are removed by this study's own solution of Komsa and Pasquarello's model, with the layers' calculated optical permittivities. That leaves a lone hole at its nearest interface, with the thick layer on each side going on for ever, and with any layer of under 8.5 Å between them as it is. No layer has free carriers. The defect has the lowest form that a search found near its site, from starts that were built by rule or proposed by learned potentials. It's named as it was built, and its bonds show what it became. Only a few of the added and near atoms have a hole. Most near ones were picked for a bond to an added atom or for the largest change of their potential in our DFT code, so they aren't typical. Each charge has the spin that a search for lower electronic states found in our DFT code, and keeps it with the hole. Of the charges that stayed at the defect, those given are up to three that HSE06 has lowest as the Fermi level crosses the gap of monoclinic HfO₂, with the one at its top, and the neutral one of a bare O vacancy. None under −4 was tried, and those over +4 only for some impurities and added protons. The defect's own images are removed by that model too, with static permittivities, and its cell is lined up with the clean stack at the far atoms. The PAW files are H, Hf_sv_GW, O and Si_GW. VASP's warning from BRMIX comes once, as a charged cell's run starts from neutral atoms' densities, and is harmless there. Where mixing didn't settle, a run went on by direct minimisation, and any error from FEXCP is that first try's.", "known_errors": "Against measurements, this study's HSE06 values (r²SCAN's at metals) were off on average by 0.32 eV (28.4%) in 55 shifts of atoms at interfaces or defects (with the right sign in 50 of the 51 of 0.3 eV or more), 0.33 eV (12.1%) in 16 shifts between layers (with the right sign in 16 of the 16 of 0.3 eV or more) and 0.42 eV (42% of a typical shift of 1 eV) in 38 lines counted from another element's or from a metal's Fermi level. Our marks are 25% with nine right signs in ten for each of the first two groups, and 0.5 eV for the third. By those, the first misses. Without GeO₂'s values, whose miss led us to change Ge's PAW file, the first group was 0.29 eV (26.6%) off, and the first misses. 49 more measured values have no calculated one. A measured peak's assignment to a bonding is itself often inferred, and some were measured on another shell, as Ga's and Ge's 3d. Of the shifts in the first two groups, O's 12 were 0.50 eV (32.1%) off; Si's 36 were 0.20 eV (10.8%) off. As a test of the frozen core, HSE06's shifts between gas molecules were set against all-electron ΔSCF in PySCF: O 1s was, on average over 15 shifts, 0.02 eV (1%) off; Si 2p was, on average over 5 shifts, 0.26 eV (12%) too large. In r²SCAN, a cell of twice the area moved six shifts in three clean stacks by up to 0.04 eV (4% of a shift of 1 eV), and a 4 × 4 mesh of k-points by up to 0.01. A shift between two layers includes this model's interface dipole. Its error can only be judged from the band offsets, which have the functional's own error too. In our DFT code's HSE06 its barrier for holes from monoclinic HfO₂ into amorphous SiO₂, as a mean over its interfaces, is 0.44 eV (43%) under the median of 2 laboratories' measurements. Over this study's defects the size checks average 0.02, 0.03 and 0.07 eV at charges 0, ±1 and ±2 (about 9, 3 and 6% of the initial-state changes), though far-reaching forms have none. At ±3 and ±4, where few have one, the correction for the defect's images averages 0.4 eV (25%). No higher charge has one, so those are the least sure. ", "notes": ["With the defect in charge +1, 4 bonds beyond the defect's own atoms have formed or broken, so the changes include a rearrangement of the stack.", "With the defect in charge −1, O211 lies 2.0 Å from its own site in the clean stack; 7 bonds beyond the defect's own atoms have formed or broken, so the changes include a rearrangement of the stack."], "conventions": "A shift is positive where the binding energy is higher, and counts from a layer's mean line in the clean stack: O 1s from that of the monoclinic HfO₂ and Si 2p from that of the amorphous SiO₂. A mean line is that of the layer's regular inner atoms, with their mean initial state and the mean screening of up to three of them. A shift's initial-state part is that of the core's Kohn–Sham level in the ground state, and its final-state part is the rest, which comes from how the hole is screened. Each binding energy is calculated as a difference from the same line in a gas, and put on an absolute scale by the measured O 1s at 539.9 eV in H₂O (as given in Huang, J. Chem. Theory Comput., 20, 7990, 2024) and Si 2p at 107.3 eV in SiH₄ (as given in Ozaki, arXiv:1607.05544, 2016). A shift uses no measured value. The valence edge of monoclinic HfO₂ is its bulk's, at the layer's middle in the clean stack, in each functional's own bands, and a crystal's includes spin–orbit coupling. Its distance from this cell's last filled level is our DFT code's, with r²SCAN's for PBEsol. A measurement from the Fermi level is higher by that level's height over the edge. An IAO charge is an atom's charge in our DFT code's intrinsic atomic orbitals, in HSE06, without the hole. Atoms keep their numbers in the clean stack. A depth counts from the plane that divides two layers, which an interface's own atoms can lie on either side of. Interface 1 is monoclinic HfO₂(001) under amorphous SiO₂. Interface 2 is monoclinic HfO₂(001) over amorphous SiO₂. Added atoms follow the last. A change is an atom's binding energy with the defect, less its own in the clean stack. Places in Å count from the defect's centre, with z across the layers. A size check is what a cell of twice the area, relaxed again, would add to a line's initial-state part, going by the potential at that atom in our DFT code's HSE06. The values don't include it.", "mean_lines_of_the_clean_stack": [{"line": "O 1s", "layer": "monoclinic HfO₂", "inner_atoms": 50, "of_which_a_hole_counts_in_the_mean": 3, "shift_eV": "the zero", "O 1s binding energy from the valence edge of monoclinic HfO₂, eV": {"HSE06": 527.41, "r²SCAN": 528.12, "PBEsol": 528.53}, "standard_deviation_of_their_initial_state_shifts_in_PBEsol_eV": 0.21, "slope_of_the_layer's_initial_state_shifts_along_z_in_PBEsol_eV_per_nm": 0.04, "part of the line that is screening by the other layers, in the continuum model, eV": 0.05}, {"line": "Si 2p", "layer": "amorphous SiO₂", "inner_atoms": 20, "of_which_a_hole_counts_in_the_mean": 3, "shift_eV": "the zero", "Si 2p binding energy from the valence edge of monoclinic HfO₂, eV": {"HSE06": 100.25, "r²SCAN": 100.96, "PBEsol": 101.05}, "standard_deviation_of_their_initial_state_shifts_in_PBEsol_eV": 0.18, "slope_of_the_layer's_initial_state_shifts_along_z_in_PBEsol_eV_per_nm": 0.07, "part of the line that is screening by the other layers, in the continuum model, eV": -0.1}, {"line": "O 1s", "layer": "amorphous SiO₂", "inner_atoms": 38, "of_which_a_hole_counts_in_the_mean": 3, "shift_eV": {"HSE06": 1.82, "r²SCAN": 1.88, "PBEsol": 1.8}, "O 1s binding energy from the valence edge of monoclinic HfO₂, eV": {"HSE06": 529.23, "r²SCAN": 530.0, "PBEsol": 530.33}, "standard_deviation_of_their_initial_state_shifts_in_PBEsol_eV": 0.17, "slope_of_the_layer's_initial_state_shifts_along_z_in_PBEsol_eV_per_nm": 0.07, "part of the line that is screening by the other layers, in the continuum model, eV": -0.1}], "the_same_atoms_in_the_clean_stack": [{"atom": "O211", "place": "2.0 Å into the amorphous SiO₂ from interface 1", "bonds_angstrom": {"Si163": 1.627, "Si161": 1.639}, "bond_angles_degrees": [125], "iao_charge": -0.91, "O 1s shift, eV": {"HSE06": 1.4, "r²SCAN": 1.46, "PBEsol": 1.35}, "parts_of_PBEsol's_shift_eV": {"initial_state": -0.03, "final_state": 1.38}}, {"atom": "Si163", "place": "3.0 Å into the amorphous SiO₂ from interface 1", "bonds_angstrom": {"O240": 1.599, "O197": 1.603, "O211": 1.627, "O202": 1.632}, "iao_charge": 1.83, "Si 2p shift, eV": {"HSE06": -0.38, "r²SCAN": -0.37, "PBEsol": -0.38}, "parts_of_PBEsol's_shift_eV": {"initial_state": -0.21, "final_state": -0.17}}, {"atom": "O249", "place": "0.3 Å into the monoclinic HfO₂ from interface 1", "bonds_angstrom": {"Hf46": 1.928, "Hf45": 1.957}, "bond_angles_degrees": [121], "iao_charge": -0.71, "O 1s shift, eV": {"HSE06": -0.89, "r²SCAN": -0.84, "PBEsol": -0.8}, "parts_of_PBEsol's_shift_eV": {"initial_state": -0.88, "final_state": 0.08}}], "with_the_defect": [{"charge": "+1", "net_spin_moment_mu_B": 0, "Fermi levels at which our DFT code's HSE06 has it lowest of the charges that stayed at the defect, in eV over the valence edge of monoclinic HfO₂ where that layer comes nearest, in a gap of 5.68 eV": [0.0, 4.31], "place": "2.2 Å into the amorphous SiO₂ from interface 1", "new_bonds_angstrom": {"Hf49–O146": 2.51, "Si161–O191": 1.7, "Si161–O249": 1.71, "O211–H268": 0.96}, "broken_bonds_angstrom": {"Si161–O211": 3.21}, "atoms_with_a_hole": [{"atom": "O211", "which": "bonded to the added H", "place": "2.0 Å into the amorphous SiO₂ from interface 1", "bonds_angstrom": {"H268": 0.963, "Si163": 1.635}, "bond_angles_degrees": [112], "iao_charge": -0.85, "O 1s shift, eV": {"HSE06": 2.13, "r²SCAN": 2.18, "PBEsol": 2.0}, "parts_of_PBEsol's_shift_eV": {"initial_state": 0.22, "final_state": 1.78}, "change_eV": {"HSE06": 0.73, "r²SCAN": 0.72, "PBEsol": 0.64}, "parts_of_PBEsol's_change_eV": {"initial_state": 0.26, "final_state": 0.38}, "size_check_eV": 0.04}, {"atom": "Si163", "which": "2.2 Å from the defect's centre", "place": "3.0 Å into the amorphous SiO₂ from interface 1", "bonds_angstrom": {"O197": 1.591, "O240": 1.606, "O211": 1.635, "O202": 1.639}, "iao_charge": 1.83, "Si 2p shift, eV": {"HSE06": -0.09, "r²SCAN": -0.1, "PBEsol": -0.14}, "parts_of_PBEsol's_shift_eV": {"initial_state": 0.0, "final_state": -0.14}, "change_eV": {"HSE06": 0.28, "r²SCAN": 0.27, "PBEsol": 0.24}, "parts_of_PBEsol's_change_eV": {"initial_state": 0.2, "final_state": 0.04}, "size_check_eV": 0.02}, {"atom": "O249", "which": "3.0 Å from the defect's centre", "place": "0.2 Å into the monoclinic HfO₂ from interface 1", "bonds_angstrom": {"Si161": 1.705, "Hf46": 2.066, "Hf45": 2.156}, "bond_angles_degrees": [99, 115, 126], "iao_charge": -0.81, "O 1s shift, eV": {"HSE06": 1.24, "r²SCAN": 1.23, "PBEsol": 1.15}, "parts_of_PBEsol's_shift_eV": {"initial_state": 0.64, "final_state": 0.51}, "change_eV": {"HSE06": 2.13, "r²SCAN": 2.07, "PBEsol": 1.95}, "parts_of_PBEsol's_change_eV": {"initial_state": 1.52, "final_state": 0.43}, "size_check_eV": 0.0}], "near_atoms_angstrom": {"H268": [0.0, 0.0, 0.0], "O211": [-0.66, -0.67, -0.19], "O267": [2.04, -0.3, -0.15], "Si163": [-0.45, -2.01, 0.72], "O240": [-0.24, -1.55, 2.25], "Si161": [2.15, -0.78, -1.75], "O149": [1.59, 0.72, -2.36], "O237": [-2.51, 1.66, 0.04], "O249": [0.8, -1.57, -2.45], "O227": [-1.03, 1.57, -2.41], "O202": [0.83, -2.93, 0.29], "Si152": [-2.43, 1.62, -1.57], "O197": [-1.79, -2.84, 0.51], "Hf46": [-0.03, 0.03, -3.45], "Si178": [3.31, -0.61, 0.82], "Si184": [2.42, -3.03, 0.08], "O146": [2.85, -2.35, -1.37]}, "PBEsol's initial-state changes of the near atoms' lines, with no hole, eV": {"O211 1s": 0.26, "O267 1s": 0.48, "Si163 2p": 0.2, "O240 1s": 0.29, "Si161 2p": 0.68, "O149 1s": -0.03, "O237 1s": 0.21, "O249 1s": 1.52, "O227 1s": 0.38, "O202 1s": 0.39, "Si152 2p": 0.34, "O197 1s": 0.08, "Hf46 4f": 0.75, "Si178 2p": 0.32, "Si184 2p": 0.35, "O146 1s": 0.55}}, {"charge": "−1", "net_spin_moment_mu_B": 0, "Fermi levels at which our DFT code's HSE06 has it lowest of the charges that stayed at the defect, in eV over the valence edge of monoclinic HfO₂ where that layer comes nearest, in a gap of 5.68 eV": [4.33, 5.68], "place": "2.3 Å into the amorphous SiO₂ from interface 1", "new_bonds_angstrom": {"Hf46–O211": 1.98, "Hf49–O146": 2.45, "Si152–O211": 1.66, "Si161–O191": 1.71, "Si161–O249": 1.69, "Si163–H268": 1.44}, "broken_bonds_angstrom": {"Si161–O211": 3.62, "Si163–O211": 3.36}, "atoms_with_a_hole": [{"atom": "O211", "which": "2.1 Å from the defect's centre", "place": "0.7 Å into the amorphous SiO₂ from interface 1", "bonds_angstrom": {"Si152": 1.663, "Hf46": 1.981}, "bond_angles_degrees": [104], "iao_charge": -0.85, "O 1s shift, eV": {"HSE06": -1.49, "r²SCAN": -1.44, "PBEsol": -1.34}, "parts_of_PBEsol's_shift_eV": {"initial_state": -1.87, "final_state": 0.53}, "change_eV": {"HSE06": -2.89, "r²SCAN": -2.89, "PBEsol": -2.7}, "parts_of_PBEsol's_change_eV": {"initial_state": -1.84, "final_state": -0.86}, "size_check_eV": 0.0}, {"atom": "Si163", "which": "bonded to the added H", "place": "3.1 Å into the amorphous SiO₂ from interface 1", "bonds_angstrom": {"H268": 1.44, "O197": 1.604, "O240": 1.623, "O202": 1.645}, "iao_charge": 1.55, "Si 2p shift, eV": {"HSE06": -1.58, "r²SCAN": -1.57, "PBEsol": -1.5}, "parts_of_PBEsol's_shift_eV": {"initial_state": -1.26, "final_state": -0.24}, "change_eV": {"HSE06": -1.2, "r²SCAN": -1.2, "PBEsol": -1.12}, "parts_of_PBEsol's_change_eV": {"initial_state": -1.06, "final_state": -0.06}, "size_check_eV": -0.02}, {"atom": "O249", "which": "2.8 Å from the defect's centre", "place": "0.1 Å into the monoclinic HfO₂ from interface 1", "bonds_angstrom": {"Si161": 1.691, "Hf45": 2.115, "Hf46": 2.119}, "bond_angles_degrees": [98, 115, 129], "iao_charge": -0.83, "O 1s shift, eV": {"HSE06": 0.49, "r²SCAN": 0.52, "PBEsol": 0.48}, "parts_of_PBEsol's_shift_eV": {"initial_state": -0.1, "final_state": 0.58}, "change_eV": {"HSE06": 1.38, "r²SCAN": 1.36, "PBEsol": 1.28}, "parts_of_PBEsol's_change_eV": {"initial_state": 0.79, "final_state": 0.49}, "size_check_eV": -0.02}], "near_atoms_angstrom": {"H268": [0.0, 0.0, 0.0], "Si163": [0.08, -1.22, 0.77], "O211": [-0.99, 0.91, -1.6], "O197": [-1.26, -2.07, 0.55], "O240": [0.21, -0.83, 2.34], "O267": [2.42, 0.55, -0.18], "O202": [1.38, -2.14, 0.35], "O249": [1.21, -0.71, -2.41], "Si161": [2.53, 0.13, -1.79], "Hf46": [0.16, 0.95, -3.21], "O237": [-2.15, 2.68, -0.09], "Si152": [-1.87, 2.32, -1.72], "O149": [1.96, 1.63, -2.37], "Si184": [2.94, -2.12, 0.04], "Si170": [-0.3, -0.24, 3.73], "Si178": [3.73, 0.34, 0.75], "O146": [3.33, -1.43, -1.42]}, "PBEsol's initial-state changes of the near atoms' lines, with no hole, eV": {"Si163 2p": -1.06, "O211 1s": -1.84, "O197 1s": -0.56, "O240 1s": -0.41, "O267 1s": -0.32, "O202 1s": -0.29, "O249 1s": 0.79, "Si161 2p": 0.01, "Hf46 4f": -0.44, "O237 1s": -1.23, "Si152 2p": -0.56, "O149 1s": -0.77, "Si184 2p": -0.25, "Si170 2p": -0.3, "Si178 2p": -0.31, "O146 1s": 0.07}}], "agreement_of_the_functionals_on_the_changes": {"margin": 0.1, "all methods": {"on_each_atom's_sign": {"agree": 6, "disagree": 0}, "on_each_pair's_order": {"agree": 15, "disagree": 0}}, "r²SCAN against HSE06": {"on_each_atom's_sign": {"agree": 6, "disagree": 0}, "on_each_pair's_order": {"agree": 15, "disagree": 0}, "mean_difference": -0.0167, "mean_absolute_difference_as_percent_of_the_mean_size": 1.2, "mean_absolute_difference_in_changes_between_atoms_as_percent_of_their_mean_size": 1.1}, "PBEsol against HSE06": {"on_each_atom's_sign": {"agree": 6, "disagree": 0}, "on_each_pair's_order": {"agree": 15, "disagree": 0}, "mean_difference": -0.0233, "mean_absolute_difference_as_percent_of_the_mean_size": 7.9, "mean_absolute_difference_in_changes_between_atoms_as_percent_of_their_mean_size": 7.3}}, "median minutes for one hole on 32 CPUs, with each functional starting from the last one's orbitals": {"PBEsol": 7.5, "r²SCAN": 8.2, "HSE06": 41.7}, "run_times": ["single points of the ground state in VASP, in PBEsol, then r²SCAN, then HSE06, 3 runs (267 to 268 atoms): 3,691 to 6,225 s each on 32 vCPUs (AMD EPYC).", "single points with a core hole in VASP, in PBEsol, then r²SCAN, then HSE06, 18 runs (267 to 268 atoms): 2,412 to 4,860 s each on 32 vCPUs (AMD EPYC, Intel Xeon)."]}